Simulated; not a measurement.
{"material": "amorphous Ge₁₈Se₈₂", "family": "infrared chalcogenide glasses", "design": {"base": "Se", "second": "Ge", "second_percent": 18, "third": null, "third_percent": 0, "fourth": null, "fourth_percent": 0}, "nominal_atomic_percent": {"Ge": 18.0, "Se": 82.0}, "method": "One cell of this glass, which learned potentials quenched from the melt and DFT then relaxed. One cell's values scatter about the glass's. The melts were cooled under a load, which was chosen to bring six trial glasses near their measured densities. So fast a quench leaves more disorder than a real glass has, and the composition may really crystallise or unmix. VASP then calculated the cells in r²SCAN+rVV10 at one k-point, without spin. A cell counts as relaxed if no force is over 0.15 eV/Å. A learned potential proposes how the ions follow a strain or a field, and directions in which it slides are pinned. That can leave one cell's modulus a fifth too high. The moduli are Voigt's averages, an upper bound. Neighbours are counted within 0.4 Å of the sum of their covalent radii but not across four-membered rings, and their means are over the atoms. The mean bond length averages each kind of bond's median. The formation energy is from the elements' crystals and molecules, whose runs had their own cutoff and k-meshes, with no correction. The electrons' responses are plain r²SCAN's. The spectrum is of independent electrons on a finer mesh, with the empty bands raised by HSE06's shift. Tauc's line is fitted where α is 100,000 to 400,000 per cm. The index is at 1550 nm, from that spectrum alone. The index leaves out the defects' absorption, below the Tauc gap or under 0.25 eV in r²SCAN. A nearly gapless cell's index can be a fifth from the others'.", "check_against_measurements": {"summary": "Against measurements on chalcogenide films and glasses, this method's mean error, and its root-mean-square error in a change, were: density 3% low and 4% (32 cases, and 1 with no value); Young's modulus 14% low and 20% (32 cases); index 7% high and 11% (18 cases); dielectric constant κ 4% high and 24% (8 cases, and 2 with no value); Tauc gap 22% low and 29% (27 cases). Over amorphous materials of all sorts, they were 1% high and 2% for 50 bond lengths, and 1% high and 13% for 53 coordination numbers. Between like materials the Tauc gap did no better than predicting no change. There were too few cases to judge dielectric constant κ. No formation energy or thermal conductivity was compared.", "properties": {"density": {"bar": "met", "least_change_taken_as_resolved": "10%"}, "Young's modulus": {"bar": "missed, with an error in a change of 20%, against a bar of 13% and 44% for predicting no change", "least_change_taken_as_resolved": "22%"}, "refractive index": {"bar": "missed, with an error in a change of 11%, against a bar of 3.5% and 22% for predicting no change", "least_change_taken_as_resolved": "13%"}, "mean bond length": {"bar": "missed, with an error in a change of 2.7% among films, against a bar of 2% and 22% for predicting no change", "least_change_taken_as_resolved": "4%"}, "mean coordination number": {"bar": "missed, with an error in a change of 13% (15% among films), against a bar of 10% and 69% for predicting no change", "least_change_taken_as_resolved": "17%"}}, "failed": {"Tauc gap, between like materials": "an error in a change of 29%, against a bar of 9% and 24% for predicting no change"}}, "atoms_in_the_cell": {"Ge": 18, "Se": 82}, "density_g_per_cm3": 4.196, "youngs_modulus_gpa": 14.674, "mean_coordination": 2.36, "mean_bond_length_angstrom": 2.374, "formation_energy_ev_per_atom": -0.078, "static_dielectric_constant": 7.645, "refractive_index": 2.502, "tauc_gap_ev": 1.741, "bulk_modulus_gpa": 11.017, "shear_modulus_gpa": 5.741, "electronic_dielectric_constant": 6.222, "hse06_gap_between_levels_at_gamma_ev": 1.974, "failures": [], "structure_from_the_learned_potential": {"cubic_cell_side_angstrom": 14.61, "positions_angstrom": {"Ge": [[3.044, 0.595, 6.241], [2.513, 11.779, 4.877], [6.052, 1.158, 6.421], [13.064, 5.923, 9.312], [1.354, 8.75, 3.446], [1.957, 1.761, 12.271], [1.785, 5.234, 1.848], [8.087, 10.669, 9.288], [1.575, 5.156, 11.019], [9.32, 6.107, 3.7], [6.469, 8.699, 3.542], [7.592, 13.63, 8.907], [11.812, 13.753, 4.469], [3.475, 8.102, 11.254], [12.347, 14.346, 14.466], [10.382, 11.566, 13.301], [12.019, 5.828, 5.943], [8.53, 10.107, 1.2]], "Se": [[5.039, 9.216, 5.36], [3.85, 4.794, 10.33], [1.265, 12.108, 11.713], [7.845, 9.627, 11.411], [8.051, 13.959, 3.607], [6.747, 0.417, 10.617], [1.291, 7.346, 11.869], [11.458, 10.889, 6.546], [2.343, 6.602, 3.746], [11.424, 4.803, 8.017], [4.894, 11.569, 5.12], [0.467, 4.693, 9.001], [8.591, 2.85, 12.465], [9.648, 1.132, 11.295], [5.254, 5.464, 1.395], [14.273, 14.582, 9.937], [8.815, 9.217, 7.545], [0.689, 10.798, 9.833], [2.052, 2.759, 6.198], [10.339, 4.624, 0.213], [3.533, 8.521, 8.898], [1.486, 13.436, 6.268], [10.018, 0.629, 3.928], [13.372, 8.018, 8.185], [13.734, 8.791, 2.638], [8.182, 5.665, 7.897], [12.341, 5.929, 11.581], [6.158, 3.394, 5.623], [9.593, 12.5, 9.469], [6.981, 0.151, 1.691], [14.231, 7.747, 0.61], [12.722, 1.666, 9.432], [11.956, 4.037, 4.381], [14.148, 5.467, 1.118], [12.212, 12.885, 12.575], [1.765, 0.996, 10.008], [13.266, 12.861, 1.487], [1.362, 9.814, 5.573], [1.244, 0.216, 13.931], [10.33, 0.883, 0.395], [11.779, 11.361, 4.259], [6.261, 4.373, 7.795], [5.672, 2.013, 2.283], [5.558, 8.918, 1.321], [7.081, 11.69, 0.115], [2.039, 2.941, 2.459], [3.294, 5.488, 0.032], [13.934, 1.505, 14.534], [4.099, 9.91, 12.672], [0.697, 3.732, 12.698], [8.72, 4.531, 10.755], [1.947, 12.139, 2.592], [8.175, 0.331, 7.03], [6.632, 3.704, 0.846], [11.49, 2.759, 1.292], [10.788, 10.587, 0.825], [6.969, 6.382, 3.917], [11.975, 14.318, 6.768], [2.793, 10.02, 2.009], [5.018, 6.334, 11.657], [7.599, 8.052, 0.448], [4.273, 2.19, 12.622], [14.123, 6.894, 6.265], [4.841, 0.086, 13.483], [7.008, 7.737, 7.582], [9.609, 3.916, 4.585], [13.029, 12.344, 7.496], [1.932, 10.597, 13.343], [8.577, 13.069, 13.503], [2.773, 10.735, 8.781], [10.003, 6.338, 11.508], [0.652, 2.721, 4.338], [13.682, 14.455, 3.156], [11.784, 2.217, 11.46], [8.386, 10.079, 3.574], [4.448, 0.874, 8.153], [5.207, 13.443, 11.533], [6.104, 11.806, 8.633], [10.636, 6.389, 1.69], [10.141, 9.672, 11.821], [4.78, 0.084, 4.672], [10.567, 7.547, 5.126]]}}, "structure_relaxed_by_dft": {"cubic_cell_side_angstrom": 14.55, "positions_angstrom": {"Ge": [[2.968, 0.646, 6.295], [2.41, 11.812, 4.835], [5.967, 1.387, 6.44], [12.979, 5.983, 9.34], [1.291, 8.776, 3.335], [1.767, 1.586, 12.505], [1.836, 5.223, 1.788], [8.002, 10.87, 9.195], [1.51, 4.834, 10.906], [9.186, 6.091, 3.77], [6.405, 8.728, 3.47], [7.538, 13.884, 8.963], [11.745, 13.626, 4.58], [3.658, 7.515, 10.678], [12.081, 14.403, 14.522], [10.462, 11.552, 13.07], [11.864, 5.879, 6.022], [8.496, 10.022, 1.054]], "Se": [[4.982, 9.302, 5.282], [3.602, 4.057, 10.035], [2.297, 11.84, 11.885], [8.107, 9.608, 11.236], [7.981, 14.057, 3.826], [6.775, 0.708, 10.745], [1.61, 7.032, 11.812], [11.452, 10.623, 6.484], [2.37, 6.662, 3.644], [11.22, 4.951, 8.127], [4.805, 11.647, 4.99], [0.377, 4.727, 8.854], [8.905, 2.961, 12.515], [9.835, 1.259, 11.221], [5.31, 5.389, 1.221], [14.325, 14.271, 10.002], [8.543, 9.461, 7.338], [1.074, 10.809, 10.151], [1.933, 2.788, 6.173], [10.241, 4.779, 0.167], [2.988, 8.019, 8.42], [1.437, 13.396, 6.354], [10.059, 0.651, 3.969], [13.312, 8.095, 8.253], [13.59, 8.708, 2.589], [7.969, 5.927, 8.048], [12.362, 6.038, 11.644], [6.061, 3.618, 5.612], [9.531, 12.675, 9.426], [6.875, 0.013, 1.824], [14.096, 7.608, 0.582], [12.99, 1.545, 9.384], [11.83, 4.017, 4.524], [14.103, 5.339, 1.161], [12.263, 12.994, 12.567], [1.934, 0.606, 10.314], [12.856, 12.831, 1.613], [1.291, 9.802, 5.486], [0.834, 0.069, 14.051], [9.985, 0.923, 0.399], [11.661, 11.265, 4.223], [6.085, 4.6, 7.814], [5.646, 1.974, 2.29], [5.485, 8.902, 1.233], [7.067, 11.647, 0.013], [2.185, 2.949, 2.441], [3.301, 5.543, 14.475], [13.657, 1.611, 0.207], [4.868, 9.228, 11.794], [0.425, 3.554, 12.585], [8.771, 4.685, 10.879], [1.69, 12.196, 2.589], [8.113, 0.631, 7.076], [6.57, 3.526, 0.686], [11.106, 2.821, 1.324], [10.769, 10.306, 0.533], [6.844, 6.42, 3.945], [11.916, 14.083, 6.896], [2.624, 10.154, 1.893], [5.055, 5.618, 11.017], [7.485, 7.978, 0.358], [3.955, 2.165, 13.239], [13.975, 6.979, 6.291], [4.696, 14.518, 13.592], [6.762, 7.976, 7.654], [9.469, 3.922, 4.723], [13.013, 12.07, 7.448], [3.142, 10.069, 13.15], [8.591, 12.976, 13.324], [2.8, 10.337, 8.624], [10.067, 6.537, 11.548], [0.66, 2.677, 4.217], [13.616, 14.324, 3.27], [12.023, 2.288, 11.338], [8.372, 10.044, 3.446], [4.387, 1.039, 8.189], [5.135, 13.655, 11.454], [6.005, 12.092, 8.678], [10.576, 6.405, 1.826], [10.429, 9.891, 11.32], [4.704, 0.248, 4.71], [10.414, 7.577, 5.163]]}}, "run_times": ["melt and quench on a learned NEP in LAMMPS, and an anneal on PET-MAD-S 1.6, 6 runs (100 atoms): 1,032 to 1,072 s each on 4 vCPUs (AMD EPYC).", "r²SCAN+rVV10 relaxation in VASP, 6 runs (100 atoms): 408 to 2,703 s each on 16 vCPUs (AMD EPYC).", "r²SCAN response to a field in VASP, 3 runs (100 atoms): 1,478 to 2,000 s each on 16 vCPUs (AMD EPYC).", "r²SCAN+rVV10 force constants in VASP, 3 runs (100 atoms): 416 to 519 s each on 16 vCPUs (AMD EPYC, Intel Xeon).", "r²SCAN+rVV10 elastic constants in VASP, 5 runs (100 atoms): 736 to 1,373 s each on 16 vCPUs (AMD EPYC, Intel Xeon).", "HSE06 levels in VASP, 4 runs (100 atoms): 178 to 363 s each on 16 vCPUs (AMD EPYC, Intel Xeon).", "r²SCAN optical spectrum in VASP, 4 runs (100 atoms): 428 to 745 s each on 16 vCPUs (AMD EPYC).", "r²SCAN response to a field in VASP, with no result: 55 s on 16 vCPUs (Intel Xeon).", "r²SCAN+rVV10 elastic constants in VASP, with no result: 737 s on 16 vCPUs (Intel Xeon)."]}